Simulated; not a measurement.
{"property": "capture of carriers at a defect's level", "host": "SiGe, ordered as zinc blende (the real alloy is random)", "formula": "SiGe", "space_group": "F-43m", "defect": "B on a site of Ge next to a vacancy of Ge", "symbol": "B_Ge–v_Ge", "level": "(0/-1)", "series": ["Capture at the levels of B_Ge–v_Ge in SiGe, ordered as zinc blende (the real alloy is random)", "Capture at the (0/-1) level of B_Ge in SiGe, ordered as zinc blende (the real alloy is random), alone and with a neighbouring defect", "Capture at the (0/-1) level of v_Ge in SiGe, ordered as zinc blende (the real alloy is random), alone and with a neighbouring defect"], "method": "Every value is calculated by DFT, and not measured, in our plane-wave PAW DFT code. Each is under its method's name: the screened hybrid HSE06; DD-r²SCAN, which is r²SCAN with a share of 1/ε∞ = 0.081 of unscreened exact exchange; the middle-range hybrid HISS; or plain r²SCAN, whose gap is too narrow. The cell has 216 sites, on r²SCAN's lattice, with a shifted 2×2×2 k-mesh and smooth cutoffs centred on 360 eV (HSE06 and HISS) and 390 eV (DD-r²SCAN and r²SCAN). The defect's runs and the band edges take large frozen cores for Ge. Each charge's start came from a search of many sites, shapes and spins in r²SCAN and HSE06, on an earlier build. HSE06 relaxed those starts. To find two states that a downhill path joins, one charge's structure is then given the other charge and relaxed. Each method relaxed both states at those spins, and followed each along the line through the minima, with closed shells kept unpolarised. Lower electronic states were searched for at both minima's structures, and not at the other points. The points take a looser SCF tolerance than the default, which moved a test's energy by under 0.2 meV. Where the carrier leaves its orbital on the defect, the difference of the two curves is extended as a straight line. Levels have Kumagai and Oba's correction (Phys. Rev. B 89, 195205), and count from that method's own band edges. Cross-sections follow Alkauskas, Yan and Van de Walle (Phys. Rev. B 90, 075202), on each method's anharmonic curves. All take HSE06's electron–phonon coupling with the bands within 26 meV of the edge, uncorrected for the cell's charge, and a point charge's Sommerfeld factor at HSE06's harmonic mean mass. That analysis is by our own code. There is no spin–orbit coupling, dispersion term, vibrational entropy or narrowing of the gap by vibrations.", "lab_check": {"result": "This kind missed most of the marks that were set before it was compared with measurements. Only its levels passed. The figures are HSE06's, mostly for Si, Ge and GaN, and no gate oxide or silicon nitride was checked.", "levels": "Passed in HSE06 and DD-r²SCAN, and missed in the other two. 55 of 57 were found, and missed by 0.13 eV on average (10% of the gap), and by up to 0.67. DD-r²SCAN's missed by 0.13, HISS's by 0.18 and r²SCAN's by 0.28. Differences within a host missed by 0.14 eV, which is 90% of their mean size, though those over 0.2 eV had the right sign in 93% of pairs. The only three in oxides (Ga₂O₃ and ZnO) were all about 0.4 eV too shallow (34 to 71% of their depth). HSE06's gaps of GaN and AlN are 8% too narrow, and the other hybrids' 5 to 16% too wide. Oxides' gaps may be further off.", "relaxation_energies": "Missed. 20 were too large by 0.17 eV on average (53% of the measured mean), as an offset and not a factor, and the other hybrids' were larger still. In GaN about 0.07 eV of that comes from how the measured ones are defined. Changes within a host were good to 28%, and those over 0.1 eV had the right sign in 96% of pairs. Ten phonon energies were 37% too low, largely as they leave out the ions beyond the cell.", "light": "Missed. All 16 energies were too low, by 0.45 eV on average (17%; DD-r²SCAN's missed by 12% and HISS's by 11%) and by up to 1.3 in ZnO, though changes over 0.2 eV within a host all had the right sign. Ten widths in GaN were within 11% on average, but their order was unreliable.", "cross_sections": "Missed badly. 30 of 44 got a value. The 16 that release under three times their relaxation energy were off by a median factor of 10, and by up to 10⁵. The other 14 were off by a median factor of about 6,000, and by up to 10¹⁰ or more, nearly all too low, as were all 7 at attractive centres.", "barriers": "Missed. The cross-sections' own had a value for only 11, which missed by 0.02 eV on average, or as much as their size. Of the 16 classical barriers on the curves, 8 were under 0.1 eV, and the rest were 0.12 to 2.3 eV. So a high barrier or a small cross-section here doesn't show that the real capture is slow."}, "known_error": "A random sample, of 69 levels of 25 defects, was repeated in HSE06 in a cell about twice as large, at one k-point. In gaps over 2 eV the levels moved by 0.3% of the gap on average, the relaxation energies by 1.5% of their mean and the barriers by 5% of theirs. In narrower gaps those were 1.3%, 7% and 27%, the last mostly in a few cases. Cross-sections typically moved under twofold, but at worst by over 10⁵ (in Ge). By the later, fuller set of those repeats, about one in nine distances between the minima, and one in seven Huang–Rhys factors, moved by 10% or more. Searching 26 crossings in all coordinates changed their barriers by about 20% of their mean, and lowered 5 by over 0.1 eV. In a small cell, VASP's HSE06 repeated 172 sums of the two relaxation energies to 0.3% of their mean in the wider gaps, and to 0.5% in the narrower. In one more it ended in another electronic state, and was 55% higher. A barrier that rests on an extended curve is rough. Searching 61 defects again, with three times the random moves, found a lower state at 7 of their 183 stable charges (4%).", "definitions": "Q is the mass-weighted distance along the straight line from the higher charge's minimum (x = 0) to the lower's (x = 1). A charge's relaxation energy is its energy at the other's structure above its own minimum. Its phonon energy is from the cell's curvature along Q about that minimum, and its Huang–Rhys factor counts the phonons in its relaxation. A barrier on the curves is the least classical energy at which the two states meet, with the carrier at its band's edge. Tunnelling or a crossing off the line can make a real activation energy far lower, and a repulsive centre's field adds to it. Marcus's is (released − λ)²/4λ, for the mean relaxation energy λ, where the two are within twofold. A capture is inverted if it releases more than the final charge's relaxation energy. Light's energies are vertical ones, between the level and that band's edge. They're given where they lie in the gap and both charges keep the carrier on the defect, and don't show that it glows. A width is at half height, for a Gaussian. It takes one vibration along the line for all those in the cell, and so is narrower than they would give wherever soft and stiff ones both take part. A cross-section is for direct capture by many phonons alone, into one final structure, and is the coefficient over √(3kT/m), with the density-of-states mass. It leaves out capture through excited or hydrogen-like states, other vibrations, Auger capture and light, so a real one can be far larger. The carrier is taken to be in its band, though many oxides trap holes by themselves. A host's atom between the sites, with an empty site beside it, has sometimes just swung aside by about 1 Å, with its bonds whole. A small v is a vacancy.", "notes_with_values_in_HSE06_unless_they_name_another_method": ["Some of these results are doubtful; see the notes after them."], "band_gap_eV": {"HSE06": 1.09, "DD-r²SCAN": 1.1, "HISS": 1.35, "r²SCAN": 0.77}, "level_above_valence_band_eV": {"HSE06": 0.4, "DD-r²SCAN": 0.43, "HISS": 0.73, "r²SCAN": 0.23}, "distance_between_the_minima_u½Å": {"HSE06": 5.15, "DD-r²SCAN": 4.39, "HISS": 3.39, "r²SCAN": 4.17}, "longest_move_of_an_atom_Å": {"HSE06": 0.51, "DD-r²SCAN": 0.42, "HISS": 0.35, "r²SCAN": 0.4}, "states": [{"charge": 0, "net_spin_μB": 1, "structure_in_HSE06": "One B lies on a 4-fold site of Ge, with 4 Si at 2.00 to 2.13 Å. A 4-fold site of Ge is empty, 3.96 Å from the B.", "relaxation_is_a_rough_one_from_an_extended_curve_in": "HSE06, DD-r²SCAN and r²SCAN", "relaxation_energy_eV": {"HSE06": 0.37, "DD-r²SCAN": 0.34, "HISS": 0.34, "r²SCAN": 0.26}, "phonon_energy_meV": {"HSE06": 15, "DD-r²SCAN": 15, "HISS": 16, "r²SCAN": 14}, "Huang_Rhys_factor": {"HSE06": 25.0, "DD-r²SCAN": 22.0, "HISS": 21.0, "r²SCAN": 19.0}}, {"charge": -1, "net_spin_μB": 0, "structure_in_HSE06": "One B lies on a 4-fold site of Ge, with 4 Si at 2.06 to 2.09 Å. A 4-fold site of Ge is empty, 3.95 Å from the B.", "relaxation_energy_eV": {"HSE06": 0.26, "DD-r²SCAN": 0.26, "HISS": 0.28, "r²SCAN": 0.21}, "phonon_energy_meV": {"HSE06": 9, "DD-r²SCAN": 11, "HISS": 15, "r²SCAN": 10}, "Huang_Rhys_factor": {"HSE06": 28.0, "DD-r²SCAN": 24.0, "HISS": 19.0, "r²SCAN": 20.0}}], "electron_capture": {"reaction": "B_Ge–v_Ge(0) + e⁻ → B_Ge–v_Ge(-1)", "centre": "neutral", "energy_released_eV": {"HSE06": 0.69, "DD-r²SCAN": 0.67, "HISS": 0.62, "r²SCAN": 0.55}, "barrier_on_the_curves_eV": {"HSE06": "not found, as the level stops moving", "DD-r²SCAN": "not found, as the level stops moving", "HISS": "not found, as the level stops moving", "r²SCAN": "not found, as the level stops moving"}, "Marcus's_barrier_eV": {"HSE06": 0.11, "DD-r²SCAN": 0.12, "HISS": 0.08, "r²SCAN": 0.11}, "emitted_light_eV": {"HSE06": 0.43, "DD-r²SCAN": 0.41, "HISS": 0.34, "r²SCAN": 0.34}, "its_width_at_0_K_eV": {"HSE06": 0.1, "DD-r²SCAN": 0.1, "HISS": 0.13, "r²SCAN": 0.09}, "absorbed_light_that_frees_the_carrier_eV": {"HISS": 0.96}, "no_cross_section": "The curves give none."}, "hole_capture": {"reaction": "B_Ge–v_Ge(-1) + h⁺ → B_Ge–v_Ge(0)", "centre": "attractive", "energy_released_eV": {"HSE06": 0.4, "DD-r²SCAN": 0.43, "HISS": 0.73, "r²SCAN": 0.23}, "barrier_rests_on_an_extended_curve_in": "HSE06, DD-r²SCAN, HISS and r²SCAN", "barrier_on_the_curves_eV": {"HSE06": 0.0, "DD-r²SCAN": 0.01, "HISS": 0.12, "r²SCAN": 0.0}, "Marcus's_barrier_eV": {"HSE06": 0.01, "DD-r²SCAN": 0.02, "HISS": 0.15, "r²SCAN": 0.0}, "emitted_light_eV": {"HISS": 0.4}, "its_width_at_0_K_eV": {"HISS": 0.16}, "absorbed_light_that_frees_the_carrier_eV": {"HSE06": 0.66, "DD-r²SCAN": 0.69, "HISS": 1.01, "r²SCAN": 0.43}, "doubts_on_the_cross_section": "A value over 9.2e-14 cm² passes what s-wave scattering allows at 300 K, so it only shows that the capture is very fast.", "direct_multiphonon_cross_section_at_300_K_cm²": {"HSE06": 3.6e-13, "DD-r²SCAN": 2.2e-13, "r²SCAN": 1.8e-13}, "its_range_among_the_hybrids_in_decades": 0.2, "in_HSE06": {"coupling_eV_per_u½Å": 0.016, "coupling_taken_at": "B_Ge–v_Ge(0)", "Sommerfeld_factor_at_300_K": 5.4, "coefficient_at_300_K_cm³_per_s": 6.2e-06, "cross_section_cm²": {"150 K": 9.4e-13, "450 K": 2.1e-13}, "its_activation_energy_near_300_K_eV": -0.04}}, "agreement_between_methods": {"the_level_lies": {"in the gap's lower half": "HSE06, DD-r²SCAN and r²SCAN", "in the gap's upper half": "HISS"}, "the_electron's_capture_is": {"inverted": "HSE06, DD-r²SCAN, HISS and r²SCAN"}, "the_hole's_capture_is": {"inverted": "HSE06, DD-r²SCAN and HISS", "not inverted": "r²SCAN"}, "range_of_λ_among_the_hybrids_as_percent_of_its_mean": 6}, "atoms_in_HSE06": {"orbital_that_takes_the_carrier": "By Löwdin's projections at x = 0.4 and one k-point, which can make like atoms differ, it has 39% on Si7 (mostly p), and 13% on the half of the atoms that is furthest from the defect.", "bonds_and_near_distances_that_change_most_Å_from_0_to_-1": ["Si7–Si2 4.223 → 3.285", "Si3–Si2 4.293 → 3.978", "Si1–Si2 4.056 → 3.743", "Si7–Ge2 2.404 → 2.541", "Ge1–Si2 2.416 → 2.521", "Ge2–Si8 2.409 → 2.468", "Si2–B1 1.999 → 2.056", "Si6–B1 2.128 → 2.089", "Si8–Ge3 2.408 → 2.442"], "shortest_distances_between_a_vacancy's_neighbours_Å": ["Si–Si 2.94 → 2.85 (3.92 in the perfect crystal)", "Si–Si 3.65 → 3.47 (3.92 in the perfect crystal)", "Si–Si 3.66 → 3.53 (3.92 in the perfect crystal)", "Si–Si 4.22 → 3.29 (3.92 in the perfect crystal)", "Si–Si 4.06 → 3.74 (3.92 in the perfect crystal)", "Si–Si 4.29 → 3.98 (3.92 in the perfect crystal)"], "columns": "atom | place at x = 0, in Å from the defect's middle | move to x = 1, in Å | moments at x = 0 and 1, in μB", "nearest_atoms": ["B1 | 0.01 1.40 -1.41 | 0.01 -0.04 -0.02 | 0.00 0.00", "Si1 | 1.02 -0.36 2.75 | -0.03 -0.03 0.06 | 0.04 0.00", "Si2 | -1.41 0.41 -0.41 | 0.34 -0.37 0.12 | 0.01 0.00", "Si3 | -1.04 -2.45 2.78 | 0.03 0.04 0.06 | 0.04 0.00", "Si4 | 1.17 2.57 -0.15 | 0.01 -0.04 -0.01 | 0.00 0.00", "Si5 | 1.20 0.16 -2.60 | 0.04 0.02 -0.04 | 0.00 0.00", "Si6 | -1.26 2.61 -2.60 | 0.04 -0.04 0.01 | 0.00 0.00", "Si7 | 1.35 -2.76 0.03 | -0.28 0.33 -0.03 | 0.44 0.00", "Ge1 | -2.73 1.39 1.36 | 0.14 -0.15 -0.04 | 0.00 0.00", "Ge2 | 2.75 -4.16 1.40 | -0.17 0.18 -0.05 | 0.04 0.00", "Si8 | 4.14 -5.56 0.01 | -0.10 0.10 0.01 | 0.03 0.00", "Ge3 | 5.53 -6.95 1.40 | -0.06 0.05 -0.01 | 0.01 0.00"]}, "curves_in_HSE06": {"columns": "x | Q in u½Å | the cell's energy in eV above its own minimum, of B_Ge–v_Ge(0) | of B_Ge–v_Ge(-1). Brackets mark a point that the curve leaves out, as one charge's electrons are changing their state there or before it, and a dash one that wasn't obtained.", "points": ["-1.70 | -8.76 | 2.506 | (2.875)", "-1.27 | -6.54 | 1.406 | 1.861", "-0.86 | -4.44 | 0.619 | 1.138", "-0.48 | -2.46 | 0.178 | 0.645", "0.00 | 0.00 | 0.000 | 0.262", "0.20 | 1.03 | 0.026 | 0.162", "0.40 | 2.06 | 0.094 | 0.090", "0.60 | 3.09 | 0.185 | 0.041", "0.80 | 4.12 | 0.275 | 0.011", "1.00 | 5.15 | (0.342) | 0.000", "1.59 | 8.18 | (0.553) | 0.158", "2.04 | 10.50 | (1.276) | 0.882", "2.19 | 11.28 | (1.862) | 1.468", "2.38 | 12.26 | (3.110) | 2.714"]}, "host_crystal": {"primitive_cell_Å": ["2.7734 -2.7734 0.0000", "-2.7734 0.0000 -2.7734", "2.7734 2.7734 0.0000"], "supercell_matrix": [[3, 6, 3], [3, 0, 3], [3, 0, -3]], "nearest_image_Å": 16.6, "means_over_directions_in_HSE06": {"optical_permittivity": 12.37, "static_permittivity": 12.4}, "masses_of_one_band_and_valley_in_HSE06": {"electron": {"density_of_states": 0.33, "harmonic_mean": 0.26}, "hole": {"density_of_states": 0.46, "harmonic_mean": 0.16}}}, "notes_on_the_results": {"notes_with_values_in_HSE06_unless_they_name_another_method": ["The search for starts, in HSE06 or r²SCAN, met a state well under its own lowest B_Ge–v_Ge(0), at this charge or another, in which the host had rearranged further or another defect had formed. That state wasn't taken as a start.", "The search for starts, in HSE06 or r²SCAN, met a state well under its own lowest B_Ge–v_Ge(-1), at this charge or another, in which the host had rearranged further or another defect had formed. That state wasn't taken as a start.", "In the search for starts B_Ge–v_Ge(-1) had another spin within 0.1 eV, so its spin is undecided.", "At the other charge's structure B_Ge–v_Ge(-1) has a lower electronic state than the one whose values are given: by 0.06 eV in HSE06 (net spin 0 μB), 0.14 eV in DD-r²SCAN (net spin 0 μB), 0.21 eV in HISS (net spin 0 μB) and 0.07 eV in r²SCAN (net spin 0 μB).", "In HSE06, DD-r²SCAN, HISS and r²SCAN the level stops moving along the line before it reaches the conduction band. An excited state, which an extended curve may follow, or other motions could still take it there, so this doesn't show that electrons are captured slowly.", "In HISS an atom ended over 0.25 Å from its start, so the values are for another structure than HSE06's.", "In r²SCAN the curves leave out one or more points at or between the minima, from where the energy or slope breaks from their trend, so barriers beyond that are less sure."]}, "run_times": ["HSE06 relaxation and search for lower electronic states in our DFT code, 3 runs (215 atoms): 43 to 56 s each on one H100.", "HSE06 in our DFT code: both charges' relaxations, the points of both curves, and the searches for lower electronic states (215 atoms): 443 s on one H100.", "HSE06 relaxation of the perfect supercell, and band edges in the primitive cell, in our DFT code (216 atoms): 20 s on one H200.", "HSE06 electron–phonon couplings with the band edges in our DFT code (215 atoms): 197 s on one H100.", "DD-r²SCAN in our DFT code: both charges' relaxations, the points of both curves, and the searches for lower electronic states (215 atoms): 634 s on one H100.", "DD-r²SCAN relaxation of the perfect supercell, and band edges in the primitive cell, in our DFT code (216 atoms): 28 s on one H200.", "HISS in our DFT code: both charges' relaxations, the points of both curves, and the searches for lower electronic states (215 atoms): 417 s on one H100.", "HISS relaxation of the perfect supercell, and band edges in the primitive cell, in our DFT code (216 atoms): 24 s on one H200.", "r²SCAN in our DFT code: both charges' relaxations, the points of both curves, and the searches for lower electronic states (215 atoms): 4,547 s on 32 vCPUs (AMD EPYC 9755).", "r²SCAN relaxation of the perfect supercell, and band edges in the primitive cell, in our DFT code (216 atoms): 45 s on 32 vCPUs (AMD EPYC)."]}